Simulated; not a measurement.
{"formula": "Ag4ZnIn", "space_group": "C2/m", "property": "plasma frequency and Fermi velocity", "method": {"name": "r²SCAN", "program": "The DFT code and BoltzTraP2 26.3.1", "known_error": "In our tests on 28 metals, its plasma frequencies missed the measured ones by 13% in the median and were mostly too high, most of all in the magnets Fe and FeSn, at 1.7 and 2.6 times the measured."}, "notes": ["BoltzTraP2 interpolated the bands from 8005 irreducible k-points. The sums over the Fermi surface are at 300 K, without spin–orbit coupling. The plasma frequency is Drude's, unscreened. All electrons are taken to have one mean free path λ, which isn't calculated. Correlations that make electrons heavier are left out."], "structure": {"cell": {"a": 9.753, "b": 4.549, "c": 5.762, "beta": 124.52}, "sites": [["Ag", "4i", 0.3184, 0, 0.1775], ["Ag", "4i", 0.3475, 0, 0.703], ["Zn", "2a", 0, 0, 0], ["In", "2c", 0, 0, 0.5]], "relaxed_in": "r²SCAN", "starting_structure": "a calculated one from the Alexandria database"}, "values": {"plasma_frequency_eV": 7.47, "rms_fermi_velocity_1e5_m_per_s": 12.9, "resistivity_times_mean_free_path_1e-16_ohm_m2": 11.9, "lowest_plasma_frequency_eV": 6.88, "highest_plasma_frequency_eV": 8.21, "resistivity_times_mean_free_path_along_best_axis_1e-16_ohm_m2": 9.99, "resistivity_times_mean_free_path_along_worst_axis_1e-16_ohm_m2": 13.9}, "ground_state": {"method": "r²SCAN", "program": "dft", "energy_above_hull_meV_per_atom": 30, "magnetic_order": "none"}, "notes_on_the_results": {"notes": ["The plasma frequency is 8.21 eV along b, 7.27 at 7° from a and 6.88 at 7° from the normal to the ab plane, with a root mean square of 7.47. On their own k-mesh, these sums have 0.23 states per eV and atom at the Fermi level.", "The resistivity times λ is 9.99 × 10⁻¹⁶ Ω m² along b, 12.4 at 6° from a and 13.9 at 6° from the normal to the ab plane, with a harmonic mean of 11.9.", "The remaining notes are on the crystal's structure and ground state.", "The crystal's relaxation began in space group P-1 with 6 atoms in the primitive cell, and ended within 0.03 Å of the higher symmetry of space group C2/m."]}, "run_times": {"this_property": ["r²SCAN single point with band energies, 15 runs (6 atoms, 504 k-points): from 13 s (bands at 362 k-points) to 21 s (bands at 1,082 k-points) on 16 vCPUs (AMD EPYC), summing to 4.0 min.", "BoltzTraP2, band interpolation and Boltzmann transport, 3 runs (6 atoms): from 14 s (4 bands, 362 irreducible k-points) to 61 s (5 bands, 2,722 irreducible k-points) on 4 vCPUs (AMD EPYC), summing to 94 s.", "BoltzTraP2, band interpolation and Boltzmann transport (6 atoms, 5 bands, 8,005 irreducible k-points): 3.0 min on 32 vCPUs (Intel Xeon).", "Together these used 2.8 vCPU-hours."]}}